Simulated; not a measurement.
{"formula": "CH8N3O3P", "space_group": "P2_1", "property": "effective masses", "method": {"name": "r²SCAN+rVV10 without spin–orbit coupling or phonons, as the bare bands' conductivity masses, averaged over each edge's carriers at 300 K", "program": "The DFT code and BoltzTraP2 26.3.1"}, "notes": ["A carrier's mass is the harmonic mean over directions.", "The distance to the next band is the least at one k-point, among the states within 0.1 eV of the edge.", "Values are capped at 50 mₑ. A heavier mass is only rough, and the interpolation's noise can make it far too light.", "Coordinates of k are in the reciprocal axes of the conventional cell.", "The remaining notes are on the crystal's structure and ground state.", "In a crystal of molecules, the gap in r²SCAN+rVV10 was typically 35 to 45% narrower than by G₀W₀ in our tests."], "caution": "Some of these results are doubtful; see the notes after them.", "values": {"electron_mass_mₑ": 4.8, "electron_masses_by_direction_mₑ": {"normal to the ab plane": 3.6, "along b": 4.0, "along a": 9.4}, "electron_density_of_states_mass_mₑ": 4.9, "effective_density_of_conduction_states_at_300_K_per_cm3": 2.7e+20, "conduction_bottom_at": "zone-boundary point k = (0, 0, 0.5)", "distance_to_the_next_conduction_band_eV": 0.08, "hole_mass_mₑ": 11, "hole_masses_by_direction_mₑ": {"along a": 3.8, "along b": "over 50", "normal to the ab plane": "over 50"}, "hole_density_of_states_mass_mₑ": 15, "effective_density_of_valence_states_at_300_K_per_cm3": 1.5e+21, "valence_top_at": "zone-boundary point k = (0.5, 0, −0.5)", "distance_to_the_next_valence_band_eV": 0.0}, "structure": {"cell": {"a": 4.262, "b": 7.373, "c": 9.167, "beta": 99.09}, "sites": [["C", "2a", 0.1871, 0, 0.3226], ["H", "2a", 0.0472, 0.6389, 0.8554], ["H", "2a", 0.0815, 0.7031, 0.6096], ["H", "2a", 0.1229, 0.0586, 0.5299], ["H", "2a", 0.1858, 0.9571, 0.102], ["H", "2a", 0.2211, 0.4533, 0.1419], ["H", "2a", 0.4538, 0.846, 0.4769], ["H", "2a", 0.4465, 0.2123, 0.9382], ["H", "2a", 0.49, 0.7924, 0.294], ["P", "2a", 0.4462, 0.9435, 0.8298], ["O", "2a", 0.3345, 0.8889, 0.6726], ["O", "2a", 0.3378, 0.8233, 0.947], ["O", "2a", 0.3319, 0.1459, 0.8478], ["N", "2a", 0.0773, 0.1016, 0.4233], ["N", "2a", 0.1081, 0.0371, 0.1794], ["N", "2a", 0.3777, 0.8602, 0.367]], "relaxed_in": "r²SCAN+rVV10", "starting_structure": "a measured one from the Crystallography Open Database"}, "ground_state": {"method": "r²SCAN+rVV10", "program": "dft", "energy_above_hull_meV_per_atom": 74, "magnetic_order": "none"}, "notes_on_the_results": {"notes": ["Holes, whose edge lies at the zone-boundary point k = (0.5, 0, −0.5): 3.81 mₑ along a, 54 along b and 650 normal to the ab plane, with a harmonic mean of 10.6. Their density-of-states mass, with all bands and valleys, is 15.1 mₑ. At the edge's own wavevector, the next band lies 0.03 eV lower. Among the states within 0.1 eV of the edge, that vertical distance falls to zero.", "The remaining notes are on the crystal's structure and ground state.", "Its volume ends 7% smaller than in the measured structure from which it began. The calculation leaves out thermal and zero-point expansion."], "on_the_method": {"known_error": "We have no test on crystals of molecules or on bands as narrow as its electrons' and holes', whose masses depend strongly on the functional, and whose real carriers often hop as small polarons."}}, "run_times": {"this_property": ["r²SCAN+rVV10 single point with band energies, 6 runs (32 atoms, 45 k-points): from 10 s (bands at 46 k-points) to 37 s (bands at 320 k-points) on 16 vCPUs, summing to 2.3 min.", "BoltzTraP2, band interpolation and Boltzmann transport (32 atoms, 8 bands, 360 irreducible k-points): 6 s on 4 vCPUs (AMD EPYC).", "Together these used 38 vCPU-minutes."]}}